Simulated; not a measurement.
{"series": "the step X–H + H on an anion → bare X + H₂, in a cell of charge +1 (X is the site's own atom), at the dangling bonds in a stack of HfO₂ on GaN(0001)", "what_changes": "the site", "about": "These values are gathered from the members' own records, and the series may have further members that aren't given here. A pair of members is compared in the methods that have both. The methods disagree on it if two put it in opposite orders, each by more than any stated margin, and it's otherwise too close to tell if one is within that margin. Signs are counted likewise. A percentage is null where the mean size is within the margin. Agreement between methods doesn't show that they're right.", "quantities": [{"quantity": "the barrier from the start, in eV", "methods_and_checks": ["Plane-wave PAW DFT, with waves that fade out about a cutoff of 510 eV and end at 561, the one k-point (¼, ¼, ¼) and 0.01 eV of Gaussian smearing. A learned potential proposed each route, and r²SCAN and HSE06 each relaxed its ends and its elastic band, unless a member's note says otherwise. The other hybrids are single points on HSE06's path, and the other functionals on r²SCAN's. Each member has its own lowest route, so the partner atoms can differ, as well as what the series changes. A route has a start and an end. Each is this route's own local minimum, with the reactants or the products side by side, and their lowest form can lie well under it. A site alone was relaxed once from the clean stack's structure, with no search for lower forms. Against 10 measured activation energies of H₂'s reaction with dangling bonds and of the H's loss, with zero-point terms, HSE06 was 0.35 eV off on average (16% of their size). That missed our marks, but beat predicting no change between like cases. The others' mean misses were: HISS 0.36 eV (17%), r²SCAN 0.39 eV (18%). At the Si and Ge of a channel, its barriers counted from H₂ in the gas were on average 0.33 eV too low (21%), and its energies to free an H atom 0.48 eV too high (18%). Some of the measured barriers count from H₂ dissolved in the oxide, which could move that first error by 0.1 eV (6%) either way. Those are all in Si, SiGe, SiC or SiO₂, and no other material's, passivant's or step's energy was checked. For HfO₂ on GaN(0001), the HSE06 barrier for holes from GaN into amorphous HfO₂, at its (0001) face, is 0.45 eV (75%) over the median of 5 laboratories' measurements, which span 1.1 eV. For HfO₂ on GaN(0001), the HSE06 barrier for holes from GaN into amorphous HfO₂, at its (000-1) face, is 0.71 eV (51%) under one laboratory's measurement."], "members": [{"member": "a dangling bond on Ga, backed by three N, at H165, 0.7 Å into the GaN from interface 1, the Ga face, (0001), of GaN under HfO₂", "HSE06": 0.81, "HISS": 0.94, "r²SCAN": 0.7}, {"member": "a dangling bond on N, backed by three Ga, at H168, 1.1 Å into the GaN from interface 2, the N face, (000-1), of GaN under HfO₂", "note": "In HSE06 the step between the relaxed ends differs from its name, as N15–N45 also forms. In HSE06 and r²SCAN the end reacted as it relaxed, so it was relaxed again with N15–H264 and O242–H265 held apart, at about a learned potential's distance. It is no minimum, and energies that count from it depend on that distance. In HSE06 an atom over 5 Å away moves by over 0.4 Å between the ends, so the energies may include a change in the stack itself. In HSE06 the path from the end has to climb at least 1.23 eV out of a well past the top, which is more than its barrier. So no rate is given that way. In HSE06 the path passes a well of at least 1.23 eV, so it is more than one step, and only one of its tops was climbed. In r²SCAN the program warned that the band's barrier is doubtful. In r²SCAN no point of the path is higher than its end, which stands for the top. The two paths differ in whether Ga30–N45, N15–N45, Ga30–O258, Hf226–O262 and O240–Hf263 change, so some of the functionals' spread may come from that.", "HSE06": 5.63, "HISS": 5.98}], "agreement": {"margin": 0.05, "all methods": {"on_each_member's_sign": {"agree": 2, "disagree": 0}, "on_each_pair's_order": {"agree": 1, "disagree": 0}}, "HISS against HSE06": {"on_each_member's_sign": {"agree": 2, "disagree": 0}, "on_each_pair's_order": {"agree": 1, "disagree": 0}, "mean_difference": 0.24, "mean_absolute_difference_as_percent_of_the_mean_size": 7.5, "mean_absolute_difference_in_changes_between_members_as_percent_of_their_mean_size": 4.6}}}]}